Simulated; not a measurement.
{"formula": "Ba2CdPaS5", "space_group": "Cmc2_1", "property": "magnetic ground state among collinear orders", "method": {"name": "r²SCAN+rVV10", "program": "dft", "known_error": "On compounds of Ce, Yb and the actinides in our tests, it told rightly whether a magnet has a net moment or is an antiferromagnet in 29 of 41, and gave moments to 30 of 43 that have no magnetic order. Its competing phases and elements may have used any of our builds. Put on one zero, their energies agreed within 0.13 meV per atom in nine of ten, but about one magnetic run in fifty ended in another state."}, "notes": ["The moments are spins alone, and a site's is that within a sphere whose radius is about 0.4 of its atom's shortest bond.", "The values with spin–orbit coupling rest on a further run, with no atom moved and the spins started along c. All the others leave it out.", "Few compounds of Pa have been made, so a missing competing phase is likelier than usual.", "A partly filled 5f shell has several states in r²SCAN, and a calculation can end in one that is up to 0.1 eV per atom above the lowest, with another gap and another ranking of the magnetic orders.", "The moments on protactinium are the spins alone, without the orbital moment, which opposes the spin and is usually as large or larger. The real moments on protactinium, and their order, may be quite different, or they may vanish.", "The fillings of the 5f orbitals in these states weren't compared, so some of the difference between them may not be a coupling of the spins.", "r²SCAN puts the filled 5f levels of protactinium too high and the empty ones too low, so the real gap may be much wider than r²SCAN's.", "With spin–orbit coupling a gap in r²SCAN+rVV10 is usually too narrow, so it needn't be nearer the real one than the gap without."], "caution": "Some of these results are doubtful; see the notes after them.", "structure": {"cell": {"a": 4.208, "b": 17.795, "c": 12.902}, "sites": [["Ba", "4a", 0, 0.1082, 0], ["Ba", "4a", 0, 0.1277, 0.3781], ["Cd", "4a", 0, 0.4661, 0.2321], ["Pa", "4a", 0, 0.2085, 0.6751], ["S", "4a", 0, 0.0562, 0.6302], ["S", "4a", 0, 0.2861, 0.0361], ["S", "4a", 0, 0.3077, 0.3145], ["S", "4a", 0, 0.3589, 0.6856], ["S", "4a", 0, 0.4959, 0.9142]], "relaxed_in": "r²SCAN+rVV10", "starting_structure": "a calculated one from the Alexandria database"}, "values": {"magnetic_order": "antiferromagnetic", "kind_of_order_is_decided_in_this_method": true, "net_moment_μB_per_formula_unit": 0.0, "site_moments_μB": {"Pa": [0.92, -0.92]}, "with_spin_orbit": {"sizes_of_spin_moments_μB": {"Pa": 0.83}}, "without_it_on_the_same_k_points": {"sizes_of_spin_moments_μB": {"Pa": 0.92}}, "list_of_orders": [{"order": "the ground state's order (spins opposed in all of the Pa–Pa pairs at 4.15 Å, half at 6.97 Å and half at 9.15 Å)", "energy_meV_per_magnetic_atom": -86}, {"order": "spins opposed in none of the Pa–Pa pairs at 4.15 Å, all at 6.97 Å and none at 9.15 Å (0.7 μB on Pa)", "energy_meV_per_magnetic_atom": -2.3}, {"order": "spins opposed in none of the Pa–Pa pairs at 4.15 Å, all at 6.97 Å and all at 9.15 Å (0.7 μB on Pa)", "energy_meV_per_magnetic_atom": -2.2}, {"order": "spins opposed in none of the Pa–Pa pairs at 4.15 Å, half at 6.97 Å and all at 9.15 Å (0.7 μB on Pa)", "energy_meV_per_magnetic_atom": -1.5}, {"order": "parallel spins", "energy_meV_per_magnetic_atom": 0}]}, "ground_state": {"method": "r²SCAN+rVV10", "program": "dft", "energy_above_hull_meV_per_atom": 17}, "notes_on_the_results": {"notes": ["By their coarse meshes of k-points, the list's energies can be several meV off.", "Spins are opposed in all of the Pa–Pa pairs at 4.21 Å. The spins form (110) layers 1.7 to 2.4 Å apart, two up and two down.", "This is the lowest state found from eight collinear starts. The list's distances and energies, per Pa, are from rougher runs with fewer k-points, on the structure relaxed from parallel spins. With the two compared states relaxed and with the full k-points, this state lies 117 meV per Pa below parallel spins. The list leaves out further states, from −1.3 up. In the list, the states at −2.3, −2.2, −1.5 and 0 are metals.", "The ground state's band edges weren't searched for again with spin–orbit coupling, so its gap with that may be too wide."]}}